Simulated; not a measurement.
{"formula": "Li4Ni3Mn(PO4)4", "space_group": "Pm", "property": "electric field gradients and quadrupole couplings", "method": {"name": "r²SCAN+U (U = 2.4 eV on Ni and 1.7 eV on Mn)", "program": "our DFT code", "known_error": "In our tests on 74 crystals, none a known magnet or with a U, 83 quadrupole couplings lay typically 10% from the measured ones, but small ones can be far off, and in four salts with nearly degenerate d orbitals Fe's Mössbauer splittings were mostly 1.6 to 3 times too large."}, "notes": ["The gradients are for atoms at rest. Vzz is the tensor's principal value of largest size. A coupling is the size of eQVzz/h, for the isotope's tabulated quadrupole moment Q (Stone, IAEA, INDC(NDS)-0833, 2021). A site's number counts its element's sites in the structure's order.", "The gradients are those of the magnetic state, whose order, uneven filling of the orbitals or slight distortion can give a site a gradient or an asymmetry that the structure's symmetry forbids. Where it makes a site's atoms differ, the largest is given. An NQR line leaves out the hyperfine field of that order, which would split it.", "The remaining notes are on the crystal's structure and ground state.", "In our tests on oxides, the gap in r²SCAN with a U missed measured ones by 0.5 eV on average, and was about as often too wide as too narrow.", "r²SCAN+U can choose the wrong magnetic order, or give one to a crystal that really has none."], "caution": "Some of these results are doubtful; see the notes after them.", "values": {"sites": {"Li1": {"Vzz_1e21_V_per_m2": -0.076, "asymmetry": 0.26, "isotope": "7Li", "quadrupole_coupling_size_MHz": 0.073, "highest_NQR_line_MHz": 0.037}, "Li2": {"Vzz_1e21_V_per_m2": -0.066, "asymmetry": 0.8, "isotope": "7Li", "quadrupole_coupling_size_MHz": 0.064, "highest_NQR_line_MHz": 0.035}, "Ni1": {"Vzz_1e21_V_per_m2": -0.38, "asymmetry": 0.18, "isotope": "61Ni", "quadrupole_coupling_size_MHz": 1.47, "highest_NQR_line_MHz": 0.739}, "Ni2": {"Vzz_1e21_V_per_m2": -0.92, "asymmetry": 0.03, "isotope": "61Ni", "quadrupole_coupling_size_MHz": 3.6, "highest_NQR_line_MHz": 1.8}, "Ni3": {"Vzz_1e21_V_per_m2": -2.15, "asymmetry": 0.12, "isotope": "61Ni", "quadrupole_coupling_size_MHz": 8.43, "highest_NQR_line_MHz": 4.23}, "Mn": {"Vzz_1e21_V_per_m2": 3.04, "asymmetry": 0.3, "Vzz_axis": "at 59° to its shortest bond (to O)", "isotope": "55Mn", "quadrupole_coupling_size_MHz": 24.3, "highest_NQR_line_MHz": 7.16}, "P1": {"Vzz_1e21_V_per_m2": -1.59, "asymmetry": 0.73}, "P2": {"Vzz_1e21_V_per_m2": -1.59, "asymmetry": 0.59}, "P3": {"Vzz_1e21_V_per_m2": -1.58, "asymmetry": 0.42}, "P4": {"Vzz_1e21_V_per_m2": -1.58, "asymmetry": 0.33}, "O1": {"Vzz_1e21_V_per_m2": 8.99, "asymmetry": 0.35, "isotope": "17O", "quadrupole_coupling_size_MHz": 5.56, "highest_NQR_line_MHz": 1.63}, "O2": {"Vzz_1e21_V_per_m2": 8.74, "asymmetry": 0.36, "isotope": "17O", "quadrupole_coupling_size_MHz": 5.41, "highest_NQR_line_MHz": 1.58}, "O3": {"Vzz_1e21_V_per_m2": 8.89, "asymmetry": 0.39, "isotope": "17O", "quadrupole_coupling_size_MHz": 5.51, "highest_NQR_line_MHz": 1.61}, "O4": {"Vzz_1e21_V_per_m2": 9.08, "asymmetry": 0.42, "isotope": "17O", "quadrupole_coupling_size_MHz": 5.62, "highest_NQR_line_MHz": 1.63}, "O5": {"Vzz_1e21_V_per_m2": 8.74, "asymmetry": 0.48, "isotope": "17O", "quadrupole_coupling_size_MHz": 5.41, "highest_NQR_line_MHz": 1.56}, "O6": {"Vzz_1e21_V_per_m2": 8.43, "asymmetry": 0.3, "isotope": "17O", "quadrupole_coupling_size_MHz": 5.22, "highest_NQR_line_MHz": 1.54}, "O7": {"Vzz_1e21_V_per_m2": 8.8, "asymmetry": 0.4, "isotope": "17O", "quadrupole_coupling_size_MHz": 5.45, "highest_NQR_line_MHz": 1.59}, "O8": {"Vzz_1e21_V_per_m2": 8.46, "asymmetry": 0.3, "isotope": "17O", "quadrupole_coupling_size_MHz": 5.24, "highest_NQR_line_MHz": 1.54}, "O9": {"Vzz_1e21_V_per_m2": 8.74, "asymmetry": 0.41, "isotope": "17O", "quadrupole_coupling_size_MHz": 5.41, "highest_NQR_line_MHz": 1.57}, "O10": {"Vzz_1e21_V_per_m2": 8.17, "asymmetry": 0.71, "isotope": "17O", "quadrupole_coupling_size_MHz": 5.06, "highest_NQR_line_MHz": 1.4}, "O11": {"Vzz_1e21_V_per_m2": 7.8, "asymmetry": 0.49, "isotope": "17O", "quadrupole_coupling_size_MHz": 4.83, "highest_NQR_line_MHz": 1.39}, "O12": {"Vzz_1e21_V_per_m2": 8.24, "asymmetry": 0.7, "isotope": "17O", "quadrupole_coupling_size_MHz": 5.1, "highest_NQR_line_MHz": 1.42}}}, "structure": {"cell": {"a": 4.691, "b": 5.914, "c": 10.142, "beta": 89.95}, "sites": [["Li", "2c", 0, 0.249, 0], ["Li", "2c", 0.4959, 0.2508, 0.4917], ["Ni", "1a", 0.0158, 0, 0.7177], ["Ni", "1a", 0.48, 0, 0.2224], ["Ni", "1b", 0.9768, 0.5, 0.272], ["Mn", "1b", 0.5186, 0.5, 0.773], ["P", "1a", 0.5874, 0, 0.9037], ["P", "1a", 0.9133, 0, 0.4019], ["P", "1b", 0.0782, 0.5, 0.582], ["P", "1b", 0.4122, 0.5, 0.0949], ["O", "1a", 0.238, 0, 0.3967], ["O", "1a", 0.2631, 0, 0.8947], ["O", "1a", 0.6997, 0, 0.0466], ["O", "1a", 0.7923, 0, 0.5434], ["O", "1b", 0.2046, 0.5, 0.4414], ["O", "1b", 0.2903, 0.5, 0.954], ["O", "1b", 0.7372, 0.5, 0.0977], ["O", "1b", 0.7543, 0.5, 0.5844], ["O", "2c", 0.2125, 0.2921, 0.6534], ["O", "2c", 0.2736, 0.2924, 0.165], ["O", "2c", 0.7315, 0.2042, 0.8332], ["O", "2c", 0.7733, 0.2062, 0.3305]], "relaxed_in": "r²SCAN+U (U = 2.4 eV on Ni and 1.7 eV on Mn)", "starting_structure": "a calculated one from the Materials Project"}, "ground_state": {"method": "r²SCAN+U", "program": "our DFT code", "energy_above_hull_meV_per_atom": 4, "magnetic_order": "ferrimagnetic"}, "notes_on_the_results": {"notes": ["By Löwdin's projections, Mn's d orbitals hold 5.21 electrons, and dxy + dx²−y² − (dxz + dyz)/2 − dz² is +0.02, with z along the axis of Vzz. These counts move charge from anions to cations, so they compare only between sites with like neighbours, and to about 0.03 electron. A positive imbalance makes Vzz more positive, but uneven p orbitals, which aren't counted, often outweigh it.", "The gradient at Ni1, Ni2 and Ni3 is less sure than the known error says. In our repeats of gradients over 0.3 × 10²¹ V/m² that passed our other checks, our DFT code's and VASP's sizes differed by over a quarter at 17 of 48 sites of Ni and 12 of 44 of Ir, against 4% of all others.", "Where the asymmetry is near 1, Vzz's sign and axis say little."]}, "run_times": {"this_property": ["Our DFT code, r²SCAN+U single point with electric field gradients (28 atoms, 128 k-points, spin-polarised): 60 s on 16 vCPUs (Intel Xeon).", "Our DFT code, r²SCAN+U single point (28 atoms, 128 k-points, spin-polarised): 1.7 min on 16 vCPUs (Intel Xeon).", "Together these used 43 vCPU-minutes."]}}